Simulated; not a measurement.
{"material": "Al0.75Sc0.25N with C on 2.08% of the anion sites and O on 2.08% of the anion sites, stress-free", "wanted": "its permittivity, stiffness and piezoelectric constants", "series": ["Wurtzites with 1 C on anion sites and 1 O on anion sites, in a cell of 48 formula units, stress-free: the host changes", "Al0.75Sc0.25N with n C on anion sites and n O on anion sites, in a cell of 48 formula units, stress-free: the number n changes"], "method": "Plane-wave PAW DFT in our DFT code, at 0 K, in a neutral periodic cell of 48 formula units, Al36Sc12CN46O, with a smooth cutoff centred at 570 eV (510 in HSE06). Structures were searched with the learned potential PET-MAD, and relaxed on the forces of r²SCAN+rVV10. The cations are in one fixed quasi-random arrangement. Vacancies and guest anions are on the lowest sites that a search of the stress-free phase found. The cell's a and c are relaxed, and it keeps its hexagonal shape. Values in r²SCAN, PBEsol, LDA and HSE06 are each relaxed again in that functional, on its own lattice. Gaps are between the last filled and the first empty level on four k-points that include Γ, after a search for lower electronic states. Optical permittivities and Born charges are by perturbation theory, on k-points that our DFT code refines. The ions' harmonic response, the stiffness and the Berry phases are by finite differences on the k-point (¼, ¼, ¼), and in HSE06 on those four points.", "definitions": "Permittivities are relative and at fixed strain, stiffnesses are at fixed field, and piezoelectric constants are the proper ones. All are those of one domain, with no part from moving walls, hopping defects or a change of phase. Axis 3 is c, from a cation to the anion that it bonds along c, and the tensors are averaged about it. d33f = e33/C33 and e31f = e31 − e33·C13/C33 are a clamped film's, kt² = e33²/(e33² + ε₀·ε33·C33), and the sound speed is the longitudinal one at open circuit. The effective polar frequency is that at which one vibration with all the Born charges' strength would give the ions' part of the permittivity. The shifts are means along axis 3, for a field or a strain along it, and linearity is tested only there. Coordinations are Hoppe's effective ones.", "known_errors": ["Mean errors of r²SCAN+rVV10 against measurements at room temperature, with marks that were set beforehand: undoped wurtzites' stiffness, 5% on 15 values (mark 10%); undoped wurtzites' piezoelectric constants, 17% on 6 values (mark 20%); undoped wurtzites' static permittivity, 8% on 5 values (mark 15%); AlScN's stiffness, 5% on 14 values (mark 10%) and 8% on 6 changes with doping (mark 50%); AlScN's piezoelectric constants e, 10% on 11 values (mark 20%) and 22% on 2 changes with doping (mark 50%); AlScN's piezoelectric constants d, 13% on 7 values (mark 30%); d33 in wurtzite alloys other than AlScN, 57% on 4 values (mark 30%), which misses; their gain in d33, 37% on 6 changes with doping (mark 50%); AlN alloys' coupling, 36% on 7 values (mark 30%) and 65% on 2 changes with doping (mark 50%), which misses; AlN alloys' sound speed, 6% on 5 values (mark 7%) and 20% on 3 changes with doping (mark 50%); AlN alloys' static permittivity, 19% on 8 values (mark 20%); wurtzites' optical permittivity, 12% on 11 values (mark 10%) and 37% on 5 changes with doping (mark 50%), which misses.", "For AlN and its alloys alone, the sizes were off by these amounts: static permittivity −35 to +15% (9 values); constants e −13 to +24% (14 values); constants d −22 to +28% (9 values); coupling −4 to +94% (7 values); stiffness −16 to +14% (19 values); optical permittivity −6 to −3% (3 values).", "Most alloys' measured values are films' or resonators', and laboratories differ by up to about half, so that error may not all be the method's. Strained films, GaN's piezoelectric constants and hosts other than AlN, GaN and ZnO weren't checked against measurements.", "Against denser k-meshes, in three alloys, the semilocal permittivities, stiffnesses and e33 moved by 0.2% at most, and the shears' e by under 2%.", "In 8 polar cells VASP, along our DFT code's patterns of shifts, differed on average by 12.6% in the ions' part of ε33, 1.2% in e33 and 0.3% in C33.", "In 12 nitride alloys, the standard deviation between two or three quasi-random arrangements was 0 to 8% in e33, 1 to 12% in d33f and 0 to 5% in ε33."], "phases": {"wurtzite": {"static_permittivity_33": {"r²SCAN+rVV10": 12.84, "r²SCAN": 12.85, "PBEsol": 13.8, "LDA": 13.59, "HSE06": 12.72}, "static_permittivity_11": {"r²SCAN+rVV10": 9.06, "r²SCAN": 9.1, "PBEsol": 9.62, "LDA": 9.42, "HSE06": 8.91}, "optical_permittivity_33": {"r²SCAN+rVV10": 5.12, "r²SCAN": 5.1, "PBEsol": 5.61, "LDA": 5.54, "HSE06": 4.89}, "optical_permittivity_11": {"r²SCAN+rVV10": 4.81, "r²SCAN": 4.79, "PBEsol": 5.22, "LDA": 5.17, "HSE06": 4.61}, "e33_C_per_m2": {"r²SCAN+rVV10": 2.39, "r²SCAN": 2.3, "PBEsol": 2.53, "LDA": 2.66, "HSE06": 2.4}, "e31_C_per_m2": {"r²SCAN+rVV10": -0.75, "r²SCAN": -0.72, "PBEsol": -0.78, "LDA": -0.82, "HSE06": -0.74}, "e15_C_per_m2": {"r²SCAN+rVV10": -0.26, "r²SCAN": -0.24, "PBEsol": -0.27, "LDA": -0.28, "HSE06": -0.25}, "d33_pm_per_V": {"r²SCAN+rVV10": 16.0, "r²SCAN": 15.0, "PBEsol": 20.1, "LDA": 21.1, "HSE06": 16.3}, "d31_pm_per_V": {"r²SCAN+rVV10": -5.8, "r²SCAN": -5.4, "PBEsol": -7.2, "LDA": -7.5, "HSE06": -5.8}, "d15_pm_per_V": {"r²SCAN+rVV10": -2.4, "r²SCAN": -2.3, "PBEsol": -2.7, "LDA": -2.7, "HSE06": -2.3}, "d33f_pm_per_V": {"r²SCAN+rVV10": 9.89, "r²SCAN": 9.45, "PBEsol": 11.69, "LDA": 12.0, "HSE06": 10.06}, "e31f_C_per_m2": {"r²SCAN+rVV10": -2.01, "r²SCAN": -1.9, "PBEsol": -2.26, "LDA": -2.44, "HSE06": -2.03}, "thickness_coupling_kt2_percent": {"r²SCAN+rVV10": 17.2, "r²SCAN": 16.0, "PBEsol": 19.4, "LDA": 21.0, "HSE06": 17.7}, "C33_GPa": {"r²SCAN+rVV10": 241, "r²SCAN": 243, "PBEsol": 216, "LDA": 222, "HSE06": 239}, "C11_GPa": {"r²SCAN+rVV10": 333, "r²SCAN": 332, "PBEsol": 313, "LDA": 328, "HSE06": 334}, "C12_GPa": {"r²SCAN+rVV10": 153, "r²SCAN": 149, "PBEsol": 149, "LDA": 159, "HSE06": 152}, "C13_GPa": {"r²SCAN+rVV10": 128, "r²SCAN": 125, "PBEsol": 126, "LDA": 135, "HSE06": 128}, "C44_GPa": {"r²SCAN+rVV10": 108, "r²SCAN": 108, "PBEsol": 101, "LDA": 105, "HSE06": 110}, "sound_speed_along_c_km_per_s": {"r²SCAN+rVV10": 9.3, "r²SCAN": 9.3, "PBEsol": 8.94, "LDA": 9.03, "HSE06": 9.28}, "gap_eV": {"r²SCAN+rVV10": 3.04, "r²SCAN": 3.06, "PBEsol": 2.62, "LDA": 2.56, "HSE06": 3.9}, "lattice_constants_A": {"r²SCAN+rVV10": [3.229, 4.971], "r²SCAN": [3.232, 4.985], "PBEsol": [3.236, 4.961], "LDA": [3.212, 4.911], "HSE06": [3.23, 4.968]}, "what_explains_them_in_r²SCAN+rVV10": {"c_over_a": 1.54, "mean_u": 0.394, "least_and_most_buckling_of_a_column_A": [0.28, 0.61], "volume_per_cation_site_A3": 22.44, "density_g_per_cm3": 3.365, "by_element": {"Al": {"coordination": 4.0, "bond_A": 1.902, "bader_charge_e": 2.49, "born_charge_11_33_e": [2.61, 2.72], "shift_against_N_pm_per_MV_per_cm": 0.26, "shift_against_N_pm_per_percent_of_strain": 1.05}, "Sc": {"coordination": 4.0, "bond_A": 2.08, "bader_charge_e": 1.89, "born_charge_11_33_e": [2.96, 3.38], "shift_against_N_pm_per_MV_per_cm": 0.48, "shift_against_N_pm_per_percent_of_strain": 2.35}, "N": {"coordination": 3.8, "bond_A": 1.928, "bader_charge_e": -2.35, "born_charge_11_33_e": [-2.71, -2.88]}, "O": {"coordination": 3.7, "bond_A": 1.955, "bader_charge_e": -1.63, "born_charge_11_33_e": [-2.33, -2.49], "shift_against_N_pm_per_MV_per_cm": 0.04, "shift_against_N_pm_per_percent_of_strain": 0.5}, "C": {"coordination": 4.0, "bond_A": 2.013, "bader_charge_e": -2.82, "born_charge_11_33_e": [-2.53, -3.61], "shift_against_N_pm_per_MV_per_cm": -0.17, "shift_against_N_pm_per_percent_of_strain": 0.39}}, "largest_shear_stress_that_the_held_shape_leaves_GPa": 0.8, "vacancies'_and_guest_anions'_sites": [{"what": "O", "bonded_sites": ["Al", "Al", "Sc", "Sc"]}, {"what": "C", "bonded_sites": ["Al", "Al", "Al", "Sc"]}], "effective_polar_frequency_11_33_per_cm": [627, 497], "ions'_part_of_the_permittivity_33": {"linear": 7.72, "between fields of ±1 MV/cm": 7.71}, "with_the_ions_clamped": {"e33_C_per_m2": -0.48, "C33_GPa": 383}, "ions'_part_of_e33_C_per_m2": {"linear": 2.87, "between strains of ±0.5%": 2.87}}}}, "changes": {"from": "AlN with Sc on 25% of the cation sites, stress-free", "the wurtzite phase's static permittivity along c": {"r²SCAN+rVV10": 0.87, "r²SCAN": 0.87, "PBEsol": 1.0, "LDA": 1.01, "HSE06": 0.86, "methods_agree_on_the_sign": "yes"}, "the wurtzite phase's e33, in C/m²": {"r²SCAN+rVV10": 0.14, "r²SCAN": 0.13, "PBEsol": 0.17, "LDA": 0.17, "HSE06": 0.13, "methods_agree_on_the_sign": "yes"}, "the wurtzite phase's d33 with its plane clamped, in pm/V": {"r²SCAN+rVV10": 0.83, "r²SCAN": 0.79, "PBEsol": 1.14, "LDA": 1.16, "HSE06": 0.86, "methods_agree_on_the_sign": "yes"}, "the wurtzite phase's thickness coupling kt², in %": {"r²SCAN+rVV10": 1.1, "r²SCAN": 1.0, "PBEsol": 1.4, "LDA": 1.5, "HSE06": 1.1, "methods_agree_on_the_sign": "yes"}, "the wurtzite phase's C33, in GPa": {"r²SCAN+rVV10": -7, "r²SCAN": -8, "PBEsol": -8, "LDA": -8, "HSE06": -7, "methods_agree_on_the_sign": "yes"}}, "r²SCAN+rVV10_structure_of_the_wurtzite_phase": {"cell_A": [[9.687, 0.0, 0.0], [0.0, 11.186, 0.0], [0.0, 0.0, 9.942]], "fractional_positions": {"Al": "0.9936 0.0066 0.0021; 0.1618 0.2527 0.0032; 0.0003 0.1632 0.2517; 0.1609 0.4142 0.2497; 0.9925 0.0019 0.5031; 0.1532 0.2545 0.5016; 0.9945 0.1697 0.7524; 0.1574 0.4162 0.7540; 0.9999 0.4987 0.0005; 0.0012 0.6697 0.2545; 0.1555 0.9185 0.2585; 0.9944 0.4986 0.5050; 0.1551 0.7522 0.5081; 0.9895 0.6633 0.7494; 0.1578 0.9212 0.7379; 0.3299 0.1748 0.2618; 0.5050 0.4106 0.2587; 0.5105 0.2489 0.4999; 0.3328 0.4963 0.0090; 0.5034 0.7476 0.9990; 0.5094 0.9195 0.2569; 0.5115 0.7508 0.5067; 0.5035 0.9129 0.7457; 0.8365 0.2477 0.0017; 0.6698 0.1603 0.2574; 0.6748 0.9974 0.5057; 0.8343 0.2492 0.5042; 0.6762 0.1642 0.7487; 0.8379 0.4158 0.7546; 0.6670 0.5012 0.9985; 0.8376 0.7480 0.0023; 0.8380 0.9184 0.2545; 0.6779 0.5016 0.5073; 0.8344 0.7507 0.5032; 0.6773 0.6701 0.7547; 0.8395 0.9145 0.7494", "Sc": "0.1547 0.7510 0.9882; 0.3301 0.0015 0.0052; 0.5022 0.2532 0.0015; 0.3335 0.9954 0.4729; 0.3281 0.1657 0.7303; 0.5050 0.4183 0.7394; 0.3311 0.6752 0.2442; 0.3276 0.4960 0.4846; 0.3333 0.6680 0.7409; 0.6723 0.9939 0.9926; 0.8367 0.4121 0.2441; 0.6707 0.6682 0.2444", "N": "0.9987 0.0019 0.1917; 0.1611 0.2512 0.1957; 0.9963 0.1640 0.4433; 0.1440 0.4119 0.4377; 0.9962 0.0064 0.6941; 0.1448 0.2580 0.6910; 0.9998 0.1678 0.9445; 0.1650 0.4174 0.9476; 0.0122 0.5102 0.1892; 0.1514 0.7600 0.1943; 0.9973 0.6633 0.4480; 0.1424 0.9099 0.4494; 0.9979 0.5006 0.6968; 0.1464 0.7566 0.7049; 0.9843 0.6552 0.9379; 0.5035 0.2469 0.2133; 0.3299 0.1874 0.4598; 0.5198 0.4137 0.4532; 0.3312 0.9822 0.6956; 0.5173 0.2408 0.6909; 0.3208 0.1745 0.9420; 0.4993 0.4298 0.9471; 0.3345 0.4860 0.2084; 0.5040 0.7638 0.1869; 0.3318 0.6843 0.4630; 0.5233 0.9089 0.4484; 0.3167 0.4917 0.6907; 0.5190 0.7508 0.6959; 0.3386 0.6604 0.9602; 0.4963 0.9045 0.9349; 0.6733 0.9986 0.2023; 0.8339 0.2339 0.1916; 0.6728 0.1619 0.4491; 0.8341 0.4140 0.4534; 0.6731 0.9977 0.7010; 0.8344 0.2516 0.6956; 0.6801 0.1701 0.9374; 0.8348 0.4138 0.9513; 0.6562 0.4921 0.1874; 0.8482 0.7581 0.1921; 0.6719 0.6641 0.4530; 0.8353 0.9152 0.4470; 0.6864 0.5091 0.6984; 0.8354 0.7528 0.6936; 0.6717 0.6678 0.9505; 0.8532 0.9069 0.9391", "O": "0.1477 0.9303 0.9301", "C": "0.3315 0.0022 0.2254"}}, "run_times": ["one phase's search with PET-MAD, and its r²SCAN+rVV10 relaxations in our DFT code, 2 runs (96 atoms): 704 to 1,413 s each on 8 vCPUs (AMD EPYC, Intel Xeon).", "r²SCAN+rVV10 relaxations and responses to fields and strains, for 1 phase, in our DFT code (96 atoms): 893 s on 16 vCPUs (AMD EPYC).", "the phases relaxed again in r²SCAN, in our DFT code, with steps from PET-MAD (96 atoms): 47 s on 8 vCPUs (Intel Xeon).", "r²SCAN relaxations and responses to fields and strains, for 1 phase, in our DFT code (96 atoms): 641 s on 16 vCPUs (Intel Xeon).", "the phases relaxed again in PBEsol, in our DFT code, with steps from PET-MAD (96 atoms): 61 s on 8 vCPUs (Intel Xeon).", "PBEsol relaxations and responses to fields and strains, for 1 phase, in our DFT code (96 atoms): 769 s on 16 vCPUs (Intel Xeon).", "the phases relaxed again in LDA, in our DFT code, with steps from PET-MAD (96 atoms): 44 s on 8 vCPUs (AMD EPYC).", "LDA relaxations and responses to fields and strains, for 1 phase, in our DFT code (96 atoms): 477 s on 16 vCPUs (Intel Xeon).", "HSE06 relaxations and responses to fields and strains, for 1 phase, in our DFT code (96 atoms): 129 s on one H100."]}